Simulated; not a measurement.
{"formula": "La6Ag3Zn", "space_group": "P2_1/m", "property": "electric field gradients and quadrupole couplings", "method": {"name": "r²SCAN", "program": "dft", "known_error": "In our tests on 74 crystals, 83 quadrupole couplings of various elements lay typically 10% from the measured ones, and within 25% four times in five, though small ones can be far off."}, "notes": ["The gradients are for atoms at rest. Vzz is the tensor's principal value of largest size. A coupling is the size of eQVzz/h, for the isotope's tabulated quadrupole moment Q (Stone, IAEA, INDC(NDS)-0833, 2021). A site's number counts its element's sites in the structure's order."], "caution": "Some of these results are doubtful; see the notes after them.", "values": {"sites": {"La1": {"Vzz_1e21_V_per_m2": -8.11, "asymmetry": 0.17, "Vzz_axis": "along a", "isotope": "139La", "quadrupole_coupling_size_MHz": 40.4, "highest_NQR_line_MHz": 8.63}, "La2": {"Vzz_1e21_V_per_m2": -7.16, "asymmetry": 0.15, "Vzz_axis": "along its bonds to Ag and Zn", "isotope": "139La", "quadrupole_coupling_size_MHz": 35.7, "highest_NQR_line_MHz": 7.63}, "La3": {"Vzz_1e21_V_per_m2": 4.99, "asymmetry": 0.53, "Vzz_axis": "at 67° to its shortest bond (to Zn)", "isotope": "139La", "quadrupole_coupling_size_MHz": 24.8, "highest_NQR_line_MHz": 5.17}, "La4": {"Vzz_1e21_V_per_m2": -2.21, "asymmetry": 0.49, "Vzz_axis": "along c (towards a neighbouring La)", "isotope": "139La", "quadrupole_coupling_size_MHz": 11.0, "highest_NQR_line_MHz": 2.3}, "La5": {"Vzz_1e21_V_per_m2": -7.24, "asymmetry": 0.35, "Vzz_axis": "at 67° to its shortest bond (to Ag)", "isotope": "139La", "quadrupole_coupling_size_MHz": 36.1, "highest_NQR_line_MHz": 7.63}, "La6": {"Vzz_1e21_V_per_m2": -5.39, "asymmetry": 0.91, "Vzz_axis": "at 24° to its shortest bond (to Ag)", "isotope": "139La", "quadrupole_coupling_size_MHz": 26.8, "highest_NQR_line_MHz": 5.24}, "Ag1": {"Vzz_1e21_V_per_m2": 3.66, "asymmetry": 0.12}, "Ag2": {"Vzz_1e21_V_per_m2": 5.44, "asymmetry": 0.55}, "Ag3": {"Vzz_1e21_V_per_m2": 11.5, "asymmetry": 0.38}, "Zn": {"Vzz_1e21_V_per_m2": 3.53, "asymmetry": 0.37, "isotope": "67Zn", "quadrupole_coupling_size_MHz": 10.4, "highest_NQR_line_MHz": 3.05}}}, "structure": {"cell": {"a": 9.41, "b": 5.178, "c": 12.486, "beta": 103.11}, "sites": [["La", "2e", 0.0301, 0.25, 0.1042], ["La", "2e", 0.1556, 0.25, 0.7167], ["La", "2e", 0.3865, 0.25, 0.367], ["La", "2e", 0.6179, 0.25, 0.1528], ["La", "2e", 0.6268, 0.25, 0.8877], ["La", "2e", 0.7935, 0.25, 0.4893], ["Ag", "2e", 0.0454, 0.25, 0.3583], ["Ag", "2e", 0.2775, 0.25, 0.9696], ["Ag", "2e", 0.8372, 0.25, 0.7398], ["Zn", "2e", 0.4385, 0.25, 0.6398]], "relaxed_in": "r²SCAN", "starting_structure": "a calculated one from the Alexandria database"}, "ground_state": {"method": "r²SCAN", "program": "dft", "energy_above_hull_meV_per_atom": 32, "magnetic_order": "none"}, "notes_on_the_results": {"notes": ["At Ag1, Ag2, Ag3 and Zn, a coarser mesh of k-points may change the gradient by up to a quarter, or by 0.04 × 10²¹ V/m² where it is small.", "Where the asymmetry is near 1, Vzz's sign and axis say little."]}, "run_times": {"this_property": ["r²SCAN single point with electric field gradients, 2 runs (20 atoms): 57 s (150 k-points) and 97 s (320 k-points) on 16 vCPUs (Intel Xeon)."]}}